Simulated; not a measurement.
{"property": "formation energy and charge levels of a defect in a 2D semiconductor or insulator", "host": "monolayer BiOCl (matlockite type)", "formula": "BiOCl", "defect": "Cl on a site of O", "symbol": "Cl_O", "series": ["Atoms on a site of O, in monolayer BiOCl, with what is put in changing", "Monolayers with Cl on the site of an anion, with the host changing"], "method": "Plane-wave PAW DFT in our DFT code, on a free-standing monolayer that repeats only in its plane, with no symmetry and no vibrations. r²SCAN+rVV10 made 87 rough relaxations in a cell of 54 sites at one k-point, from different sites, remade bonds, random moves and net spins, and from the lowest neutral shapes among 120 relaxations in the learned potential PET-MAD and in another. r²SCAN+rVV10 relaxed the lowest few at each charge in the main cell of 150 sites at Γ, and HSE06, which has no dispersion here, relaxed the lowest few of those, and each charge's shape at the next. r²SCAN+rVV10 also tried HSE06's lowest. rev-vdW-DF2 relaxed only r²SCAN+rVV10's lowest, or failing that HSE06's. Each of these three functionals has its own lattice, which is held. Forces were brought under 0.025 eV/Å. The charges from −2 to +2 were tried. The screened hybrid is a single point on HSE06's structure. It is r²SCAN with a share of exact exchange that follows the sheet's calculated screening, from 16% at short range to 100% at long range. Spin–orbit coupling is only in the values that name it, which are single points with any moment along the normal. Each listed charge's lowest state in the main cell was tested by our DFT code's search for lower electronic states. A charged cell is corrected to a lone defect by our own form of the dielectric-slab correction (after Komsa and others, Phys. Rev. X 4, 031044), with r²SCAN+rVV10's static polarisabilities and the far atoms' potentials.", "lab_check_and_known_error": "This kind missed its lab check for levels, sites and ionisation energies, and passed it for the type of doping. The levels were measured by tunnelling in Mo and W dichalcogenides on substrates, while these sheets are free, and are themselves uncertain by 0.1 to 0.35 eV. With spin–orbit shifts added, HSE06's one-electron levels missed 21 measured depths by 0.30 eV on average (14% of the gap, against a mark of 10%), mostly by being shallower, and ordered 87% of clearly different pairs rightly. Its charge transition levels missed 12 by 0.29 eV (15%), the screened hybrid's by 0.27 (14%), and both ordered only 55% rightly. HSE06 had the measured type of doping in 24 of 26 cases, and the site, shape or spin in 10 of 14, some of them measured on thicker crystals, and two hosts' ionisation energies missed by 3% on average. Before doubtful measurements were set aside those were 25 of 29, 10 of 15 and, for three hosts, 6%. No formation energy was checked against a measurement. In r²SCAN+rVV10, and mostly in Mo and W dichalcogenides, a cell about twice as large moved formation energies and levels by 0.02 eV on average (under 1% of the mean energy or gap), though a shallow carrier's can move by 0.2. In that functional VASP repeated 49 formation energies to 0.02 eV on average (0.7% of their mean size), and 99 levels to under 0.01 eV (0.3% of the gap). In 59 cases from across this kind, a search with three times the starts found an HSE06 state that was over 0.1 eV lower (4% of a typical gap) at 10 of 195 charges, by up to 0.85 eV, though at none in a Mo or W dichalcogenide.", "definitions": "A defect counts as named while its guests stay near their sites and no other atom leaves its own by most of a bond. Other defects of the same atoms, such as swaps, weren't searched in full. Charge transition levels are thermodynamic, between the lowest shapes and spins found at each charge, and include the weakly screened energy of charging a sheet in vacuum. Of the band gaps, only the screened hybrid's and G₀W₀'s have that energy too, so a level just beyond another method's edge (a negative depth) can be inside a free sheet's gap. The screened hybrid's depths can be a few tenths of an eV too large, as its gap is mostly wider than G₀W₀'s and lacks spin–orbit coupling. A substrate or a dielectric would narrow the gap, and make donors and acceptors shallower. A carrier spreads over the cell if its mean weight on the outer half of the atoms is over 60% of that on all. A charge that is only such a carrier isn't counted, and a method that doesn't hold a charge has no value for its levels. A defect that is positive at mid-gap acts as a donor, and one that is negative as an acceptor, while a neutral one may still be a deep trap. There two charges are given where a level lies within 0.1 eV, and a neutral defect's spread carrier counts as given up. The screening length is 2π times the in-plane polarisability. One-electron levels are Kohn–Sham eigenvalues above that method's valence band, aligned by the far atoms with no charge correction. They're among the ten bands on either side of the last filled one, less those that spread over the cell. Without spin or spin–orbit coupling each holds two electrons. HSE06's solid reservoirs have r²SCAN+rVV10's cells, which are scaled to its own minimum unless they hold layers, chains or molecules. In a limit that is rich in one of the host's elements, the monolayer sets the other's, and no further compound is considered. A method in which the monolayer is unstable against its elements has no such limits. Heights count from the bent sheet, and nearest atoms are in Å from the defect's middle, with z along the normal. Moments are Hirshfeld's. A small v is a vacancy.", "notes": ["In HSE06 and r²SCAN+rVV10 neutral Cl_O is metastable, since the same atoms are lower as another defect, which is described at the end. No barrier between them was calculated, and no other neutral value is of that form.", "Cl_O(-1) is counted, in r²SCAN+rVV10 and the runs that start from it, with another shape. There: One Cl lies 0.20 Å along the normal and 0.38 Å sideways from a site of O, with 4 Bi at 2.72, 2.75, 2.82 and 2.84 Å. From it, that site's other neighbours are 4 O at 2.83, 2.86, 2.93 and 3.07 Å. Of the host's atoms, these have drawn together: Bi–Bi from 3.85 to 3.07 Å and Bi–Cl from 3.06 to 2.66 Å. Of the host's atoms, these have drawn apart: Bi–Cl from 3.06 to 3.75 Å, Bi–Cl from 3.06 to 3.80 Å, Bi–Cl from 3.06 to 3.83 Å, Bi–O from 2.30 to 2.80 Å and Bi–O from 2.30 to 3.23 Å, among others.", "At the charge +2, r²SCAN+rVV10 didn't hold a further hole at the defect.", "At the charge -2, r²SCAN+rVV10 didn't hold a further electron at the defect."], "host_values": {"lattice_constants_Å": {"HSE06": [3.855], "r²SCAN+rVV10": [3.851], "rev-vdW-DF2": [3.877]}, "bonds_in_HSE06_Å": {"Bi–O": [2.3], "Bi–Cl": [3.06]}, "band_gap_eV": {"HSE06": 3.77, "screened hybrid": 4.93, "r²SCAN+rVV10": 3.2, "rev-vdW-DF2": 2.75, "r²SCAN+rVV10 with spin–orbit coupling": 2.85, "G₀W₀ from r²SCAN, on HSE06's structure": 4.82}, "valence_band_from_the_vacuum_eV": {"HSE06": -8.18, "screened hybrid": -8.81, "r²SCAN+rVV10": -7.71, "rev-vdW-DF2": -7.66, "r²SCAN+rVV10 with spin–orbit coupling": -7.74}, "static_screening_length_in_r²SCAN+rVV10_Å": 226.0, "carriers_trapped_by_the_perfect_sheet": {"about": "In the same cells and methods, the sheet with no defect was searched for a pair of holes or of electrons that traps itself, from joined atoms and broken bonds, and in HSE06 for a single carrier, from a few distortions. A positive depth means that they are lower trapped than in the band, and a negative one that the state is metastable. No barrier to trapping was calculated, and none of this was checked against a measurement.", "states": [{"carriers": "two electrons", "structure_in_HSE06": "Of the host's atoms, these have drawn together: Bi–Bi from 3.86 to 3.00 Å. Of the host's atoms, these have drawn apart: Bi–O from 2.30 to 2.90 Å and Bi–O from 2.30 to 2.91 Å.", "transition": "(0/-2)", "below_the_conduction_band_eV": {"HSE06": -0.48, "screened hybrid": 0.02, "r²SCAN+rVV10": -0.71}}, {"carriers": "a hole", "structure_in_HSE06": "No bond is made or broken. The largest moment is 0.16 μB, on Bi.", "transition": "(+1/0)", "above_the_valence_band_eV": {"HSE06": -0.05, "screened hybrid": 0.51}}, {"carriers": "two holes", "structure_in_HSE06": "One O lies 1.30 Å sideways from a site of O, with 1 O at 1.45 Å and 2 Bi at 2.29 Å. From it, that site's other neighbours are 3 O at 3.00 (×2) and 3.87 Å and 2 Bi at 3.45 Å.", "transition": "(+2/0)", "above_the_valence_band_eV": {"HSE06": 0.07, "screened hybrid": 0.5, "r²SCAN+rVV10": -0.53}}]}, "formation_energy_eV_per_formula_unit": {"HSE06": -3.67, "r²SCAN+rVV10": -4.31, "rev-vdW-DF2": -4.11}}, "formation_energy_when_neutral_eV": {"caution": "Some of these results are doubtful; see the notes after them.", "from Cl₂ gas and O₂ gas": {"HSE06": 3.3, "r²SCAN+rVV10": 3.76, "rev-vdW-DF2": 3.76}, "notes_on_the_results": {"caution": ["At the charge 0 the same atoms were 0.1 eV lower as another defect, in r²SCAN+rVV10, which isn't counted."]}}, "charge_with_the_Fermi_level_at_mid_gap": {"HSE06": "+1", "screened hybrid": "+1", "r²SCAN+rVV10": "+1", "rev-vdW-DF2": "+1"}, "charges_stable_within_the_gap": {"HSE06": [1, 0, -1], "screened hybrid": [1, 0, -1]}, "charge_transition_levels": [{"transition": "(+1/0)", "caution": "Some of these results are doubtful; see the notes after them.", "from_the_vacuum_eV": {"HSE06": -5.13, "screened hybrid": -5.13, "r²SCAN+rVV10": -4.94, "rev-vdW-DF2": -4.95, "r²SCAN+rVV10 with spin–orbit coupling": -5.33}, "above_the_valence_band_eV": {"HSE06": 3.05, "screened hybrid": 3.67, "r²SCAN+rVV10": 2.77, "rev-vdW-DF2": 2.71, "r²SCAN+rVV10 with spin–orbit coupling": 2.41}, "below_the_conduction_band_eV": {"HSE06": 0.72, "screened hybrid": 1.26, "r²SCAN+rVV10": 0.42, "rev-vdW-DF2": 0.04, "r²SCAN+rVV10 with spin–orbit coupling": 0.44}, "notes_on_the_results": {"caution": ["At the charge 0 the same atoms were 0.1 eV lower as another defect, in r²SCAN+rVV10, which isn't counted."]}}, {"transition": "(0/-1)", "caution": "Some of these results are doubtful; see the notes after them.", "from_the_vacuum_eV": {"HSE06": -4.58, "screened hybrid": -4.53, "r²SCAN+rVV10": -4.46, "rev-vdW-DF2": -4.78, "r²SCAN+rVV10 with spin–orbit coupling": -4.73}, "above_the_valence_band_eV": {"HSE06": 3.6, "screened hybrid": 4.28, "r²SCAN+rVV10": 3.25, "rev-vdW-DF2": 2.88, "r²SCAN+rVV10 with spin–orbit coupling": 3.0}, "below_the_conduction_band_eV": {"HSE06": 0.17, "screened hybrid": 0.65, "r²SCAN+rVV10": -0.05, "rev-vdW-DF2": -0.12, "r²SCAN+rVV10 with spin–orbit coupling": -0.16}, "notes_on_the_results": {"caution": ["At the charge -1, r²SCAN+rVV10 has another shape or spin than HSE06, and rev-vdW-DF2 starts from that. At the charge 0 the same atoms were 0.1 eV lower as another defect, in r²SCAN+rVV10, which isn't counted."]}}], "agreement_of_the_methods": "HSE06, r²SCAN+rVV10 and rev-vdW-DF2 agree on the sign of the formation energy from the elements, and span 0.46 eV, or 12% of the largest. HSE06, screened hybrid, r²SCAN+rVV10 and rev-vdW-DF2 agree on its charge at mid-gap. From the vacuum, the 4 functionals' (+1/0) levels span 0.19 eV, or 5% of HSE06's gap. From the vacuum, the 4 functionals' (0/-1) levels span 0.32 eV, or 8% of HSE06's gap.", "states": [{"charge": 1, "method": "HSE06", "net_spin_μB": 0, "structure": "One Cl lies on a site of O, with 4 Bi at 2.74 Å. From it, that site's other neighbours are 4 O at 2.91 Å. Of the host's atoms, these have drawn together: Bi–Cl from 3.06 to 2.65 Å (×4). Of the host's atoms, these have drawn apart: Bi–O from 2.30 to 2.98 Å (×4).", "Bader_charges_e": ["Cl -0.62"], "one_electron_levels_in_the_gap_eV": {"HSE06": [], "r²SCAN+rVV10 with spin–orbit coupling": []}, "charge_correction_eV": 0.56, "nearest_atoms": ["Cl 0.00 0.00 0.00", "Bi 0.26 -2.23 1.56", "Bi 2.23 0.26 -1.56", "Bi -2.23 -0.26 -1.56", "Bi -0.26 2.23 1.56", "O -2.14 -1.95 -0.18", "O -1.95 2.14 0.19", "O 1.95 -2.14 0.19", "O 2.14 1.95 -0.18", "Cl 1.98 -0.16 2.69", "Cl -0.16 -1.98 -2.69", "Cl 0.17 1.98 -2.69", "Cl -1.99 0.17 2.69", "O 3.89 -0.05 -0.08", "O 0.05 3.89 0.08", "O -0.05 -3.89 0.08", "O -3.89 0.05 -0.08", "Bi 3.87 1.95 1.19", "Bi -1.95 3.87 -1.19", "Bi 1.95 -3.87 -1.19", "Bi -3.87 -1.95 1.19", "Bi 3.92 -1.90 1.23", "Bi -1.90 -3.92 -1.23", "Bi -3.92 1.90 1.23", "Bi 1.90 3.92 -1.23"], "next_states_found": [{"higher_by_eV": {"HSE06": 0.67}, "net_spin_μB": 0, "structure": "One Bi lies 2.14 Å outwards and 0.35 Å sideways from a site of Bi, with 5 Cl at 2.53, 2.57 (×2) and 2.87 (×2) Å. From it, that site's other neighbours are 3 O at 4.37 Å. One Cl lies 0.99 Å along the normal and 0.75 Å sideways from a site of O, with 2 Bi at 2.53 and 2.97 Å. From it, that site's other neighbours are 4 O at 2.89 (×2) and 3.36 (×2) Å and 2 Bi at 3.36 Å. Those two sites are 2.30 Å apart. Of the host's atoms, these have drawn together: Bi–Cl from 3.06 to 2.66 Å (×2). Of the host's atoms, these have drawn apart: Bi–Cl from 3.06 to 3.56 Å (×2), Bi–Cl from 3.06 to 3.58 Å (×2), Bi–Cl from 3.06 to 3.77 Å and Bi–Cl from 3.06 to 3.79 Å."}]}, {"charge": 0, "method": "HSE06", "net_spin_μB": 1, "structure": "One Bi lies 2.01 Å outwards and 0.06 Å sideways from a site of Bi, with 4 Cl at 2.68 (×2) and 2.83 (×2) Å. From it, that site's other neighbours are 3 O at 4.04 and 4.16 (×2) Å. One Cl lies 0.32 Å along the normal and 0.34 Å sideways from a site of O, with 3 Bi at 2.71 and 2.75 (×2) Å. From it, that site's other neighbours are 4 O at 2.83 (×2) and 3.02 (×2) Å. Those two sites are 2.30 Å apart.", "largest_moments_μB": ["Bi 0.81"], "Bader_charges_e": ["Bi +1.27", "Cl -0.61"], "one_electron_levels_in_the_gap_eV": {"HSE06": ["1.85: up, filled, 72% on Bi, 26% on Cl"], "r²SCAN+rVV10 with spin–orbit coupling": ["1.45: filled", "2.48: empty"]}, "nearest_atoms": ["Bi 0.00 -0.48 3.26", "Cl 0.00 1.03 0.32", "O 0.00 -2.62 -0.17", "Bi 0.00 3.53 1.36", "Bi -2.15 1.28 -1.38", "Bi 2.15 1.27 -1.38", "Cl 1.93 1.36 3.10", "Cl -1.95 1.35 3.09", "O -2.23 -0.60 -0.25", "O 2.23 -0.60 -0.25", "O 1.91 3.36 0.07", "O -1.91 3.36 0.07", "Cl 1.94 -2.48 2.81", "Cl -1.95 -2.48 2.80", "Cl 0.00 3.38 -2.60", "Cl 0.00 -0.61 -2.71", "Bi -1.87 -2.47 -1.29", "Bi 1.87 -2.47 -1.29", "Bi 0.00 -4.35 1.17", "Bi -3.87 -0.61 1.16", "Bi 3.87 -0.61 1.17", "O 3.87 1.44 -0.02", "O -3.88 1.44 -0.02", "O 0.00 5.29 0.04", "Bi 1.92 5.20 -1.23", "Bi -1.92 5.20 -1.24", "Bi 3.87 3.34 1.24", "Bi -3.87 3.34 1.24", "O 1.97 -4.42 0.00", "O -1.97 -4.42 0.00"], "next_states_found": [{"higher_by_eV": {"HSE06": 0.62}, "net_spin_μB": 1, "structure": "One Cl lies on a site of O, with 4 Bi at 2.73 Å. From it, that site's other neighbours are 4 O at 2.89 Å. Of the host's atoms, these have drawn together: Bi–Cl from 3.06 to 2.66 Å (×4). Of the host's atoms, these have drawn apart: Bi–O from 2.30 to 2.95 Å and Bi–O from 2.30 to 2.96 Å (×3)."}, {"higher_by_eV": {"HSE06": 0.71}, "net_spin_μB": 1, "structure": "One Bi lies 0.88 Å outwards and 0.91 Å sideways from a site of Bi, with 1 O at 2.16 Å, 1 Cl at 2.59 Å and 1 Bi at 3.35 Å. From it, that site's other neighbours are 2 O at 2.67 and 3.78 Å and 3 Cl at 3.06, 3.25 and 3.93 Å. One Cl lies 0.22 Å along the normal and 0.31 Å sideways from a site of O, with 3 Bi at 2.74 (×2) and 2.78 Å. From it, that site's other neighbours are 4 O at 2.88 (×2) and 3.04 (×2) Å. Those two sites are 2.30 Å apart. Of the host's atoms, these have drawn together: Bi–Cl from 3.06 to 2.67 Å and Bi–Cl from 3.06 to 2.71 Å. Of the host's atoms, these have drawn apart: Bi–Cl from 3.06 to 4.14 Å, Bi–O from 2.30 to 2.77 Å and Bi–O from 2.30 to 3.30 Å."}]}, {"charge": -1, "method": "HSE06", "net_spin_μB": 0, "structure": "One Bi lies 1.18 Å outwards and 1.12 Å sideways from a site of Bi, with 1 O at 2.18 Å, 1 Cl at 2.57 Å and 1 Bi at 3.02 Å. From it, that site's other neighbours are 2 O at 2.92 and 4.12 Å and 3 Cl at 3.10, 3.40 and 4.15 Å. One Cl lies 1.12 Å outwards and 0.99 Å sideways from a site of Cl, with 1 Bi at 2.57 Å. From it, that site's other neighbours are 3 Bi at 3.10, 3.72 and 4.24 Å and 4 O at 3.32, 3.96, 4.43 and 4.92 Å. One Cl lies 0.26 Å along the normal and 0.35 Å sideways from a site of O, with 3 Bi at 2.73 (×2) and 2.80 Å. From it, that site's other neighbours are 4 O at 2.91 (×2), 3.04 and 3.09 Å. Of the host's atoms, these have drawn together: Bi–Cl from 3.06 to 2.69 Å and Bi–Cl from 3.06 to 2.71 Å. Of the host's atoms, these have drawn apart: Bi–O from 2.30 to 2.77 Å, Bi–O from 2.30 to 2.78 Å and Bi–O from 2.30 to 3.49 Å.", "Bader_charges_e": ["Bi +1.17", "Cl -0.63", "Cl -0.61"], "one_electron_levels_in_the_gap_eV": {"HSE06": ["1.85: filled, 66% on Bi, 17% on Cl, 16% on O"], "r²SCAN+rVV10 with spin–orbit coupling": ["1.54 (×2): filled"]}, "charge_correction_eV": 0.52, "nearest_atoms": ["Bi -0.40 -0.34 2.51", "Cl 1.70 -0.91 3.88", "Cl -1.03 2.11 0.32", "O 0.89 -0.01 0.78", "O -1.26 -1.54 0.00", "Bi 1.02 2.73 -1.37", "Bi -3.21 2.22 -1.44", "Bi -1.24 4.59 1.47", "O -3.35 0.45 -0.26", "O -2.98 4.50 0.13", "Bi -1.06 -3.12 1.54", "O 0.92 4.42 0.00", "O 0.85 -3.25 0.21", "Cl -3.24 -1.54 2.77", "Bi 2.94 0.55 1.44", "Bi 2.88 -3.36 1.34", "Cl -0.95 4.35 -2.61", "O 2.94 -1.40 0.15", "Cl -1.18 0.51 -2.64", "Cl -3.18 2.73 2.78", "Cl 1.20 2.64 2.89", "Bi 0.76 -1.35 -0.92", "Cl 4.93 -1.39 2.75", "Bi -3.00 -1.50 -1.26", "Cl 0.82 -5.19 2.75", "O 2.75 2.41 0.06", "Bi -4.96 0.47 1.17", "O -4.98 2.52 -0.04", "O -1.05 6.36 0.10", "Bi -4.93 4.33 1.27"], "next_states_found": [{"higher_by_eV": {"HSE06": 0.11}, "net_spin_μB": 0, "structure": "One Cl lies 0.20 Å along the normal and 0.38 Å sideways from a site of O, with 4 Bi at 2.74, 2.76, 2.85 and 2.87 Å. From it, that site's other neighbours are 4 O at 2.87, 2.92, 2.95 and 3.09 Å. Of the host's atoms, these have drawn together: Bi–Bi from 3.86 to 3.05 Å, Bi–Cl from 3.06 to 2.64 Å and Bi–Cl from 3.06 to 2.65 Å. Of the host's atoms, these have drawn apart: Bi–Cl from 3.06 to 3.62 Å, Bi–Cl from 3.06 to 3.82 Å, Bi–Cl from 3.06 to 3.85 Å, Bi–Cl from 3.06 to 3.93 Å and Bi–O from 2.30 to 2.95 Å, among others."}]}], "lowest_neutral_shapes_of_the_search": [{"method": "r²SCAN+rVV10, roughly, in the small cell", "above_the_lowest_eV": 0.0, "net_spin_μB": 1, "structure": "One Bi lies 1.93 Å outwards and 0.08 Å sideways from a site of Bi, with 4 Cl at 2.71 (×2) and 2.80 (×2) Å. From it, that site's other neighbours are 3 O at 3.93 and 4.06 (×2) Å. One Cl lies 0.34 Å along the normal and 0.36 Å sideways from a site of O, with 3 Bi at 2.71 (×2) and 2.73 Å. From it, that site's other neighbours are 4 O at 2.79 (×2) and 3.00 (×2) Å. Those two sites are 2.31 Å apart."}, {"method": "r²SCAN+rVV10, roughly, in the small cell", "above_the_lowest_eV": 0.58, "net_spin_μB": 1, "structure": "One Cl lies 0.18 Å along the normal and 0.30 Å sideways from a site of O, with 4 Bi at 2.69, 2.71, 2.73 and 2.96 Å. From it, that site's other neighbours are 4 O at 2.80 (×2) and 2.98 (×2) Å. Of the host's atoms, these have drawn together: Bi–Bi from 3.85 to 3.23 Å, Bi–Cl from 3.06 to 2.68 Å and Bi–Cl from 3.06 to 2.71 Å. Of the host's atoms, these have drawn apart: Bi–Cl from 3.06 to 3.78 Å, Bi–Cl from 3.06 to 3.94 Å, Bi–O from 2.30 to 3.15 Å and Bi–O from 2.30 to 3.57 Å."}, {"method": "r²SCAN+rVV10, roughly, in the small cell", "above_the_lowest_eV": 0.67, "net_spin_μB": 1, "structure": "One Cl lies 0.12 Å along the normal and 0.28 Å sideways from a site of O, with 4 Bi at 2.70, 2.72, 2.75 and 2.79 Å. From it, that site's other neighbours are 4 O at 2.78, 2.83 and 2.97 (×2) Å. Of the host's atoms, these have drawn together: Bi–Cl from 3.06 to 2.65 Å and Bi–Cl from 3.06 to 2.68 Å. Of the host's atoms, these have drawn apart: Bi–O from 2.30 to 2.94 Å, Bi–O from 2.30 to 3.23 Å and Bi–O from 2.30 to 3.58 Å."}, {"method": "r²SCAN+rVV10, roughly, in the small cell", "above_the_lowest_eV": 0.7, "net_spin_μB": 1, "structure": "One Cl lies 0.09 Å along the normal and 0.28 Å sideways from a site of O, with 4 Bi at 2.70 (×2) and 2.74 (×2) Å. From it, that site's other neighbours are 4 O at 2.79, 2.82, 2.90 and 2.98 Å. Of the host's atoms, these have drawn together: Bi–Cl from 3.06 to 2.67 Å. Of the host's atoms, these have drawn apart: Bi–Cl from 3.06 to 3.52 Å, Bi–Cl from 3.06 to 3.68 Å, Bi–O from 2.30 to 2.84 Å, Bi–O from 2.30 to 3.00 Å and Bi–O from 2.30 to 3.30 Å."}], "the_same_neutral_atoms_as_another_defect": {"lower_by_eV": {"HSE06": 0.02, "r²SCAN+rVV10": 0.1}, "method": "HSE06", "net_spin_μB": 1, "structure": "One Bi lies 1.41 Å outwards from a site of Bi, with 5 Cl at 2.42 and 2.74 (×4) Å. From it, that site's other neighbours are 3 O at 3.34 (×2) and 3.38 Å. One Cl lies 2.43 Å beyond the sheet's outer plane of atoms, in line with a site of Bi along the normal, with 1 Bi at 2.42 Å. A site of O is empty, and around it Bi–O is 2.21 (×2), 2.29 (×2) and 2.37 (×2) Å, against 2.30 Å in the perfect sheet. Those two sites are 2.30 Å apart."}, "run_times": ["r²SCAN+rVV10 single point in our DFT code (54 atoms): 20 s on 4 vCPUs (AMD EPYC).", "r²SCAN+rVV10 rough relaxations of the search, up to eight in turn, in our DFT code, 18 runs (54 atoms): 98 to 2,427 s each on 4 vCPUs (AMD EPYC, Intel Xeon).", "relaxations with a learned potential, and not DFT (54 atoms): 22 s on one shared H100.", "relaxations with the learned potential PET-MAD, and not DFT (54 atoms): 166 s on 16 vCPUs (Intel Xeon).", "r²SCAN+rVV10 single point in our DFT code, 5 runs (150 atoms): 66 to 194 s each on 16 vCPUs (AMD EPYC, Intel Xeon).", "r²SCAN+rVV10 relaxation in our DFT code, 14 runs (150 atoms): 113 to 1,489 s each on 16 vCPUs (AMD EPYC, Intel Xeon).", "HSE06 single point in our DFT code (150 atoms): 15 s on one H200.", "HSE06 relaxation in our DFT code, 10 runs (150 atoms): 430 to 2,375 s each on 16 vCPUs (AMD EPYC, AMD EPYC 9755, Intel Xeon).", "r²SCAN+rVV10 search for a lower electronic state in our DFT code, 5 runs (150 atoms): 237 to 641 s each on 16 vCPUs (AMD EPYC, Intel Xeon).", "HSE06 search for a lower electronic state in our DFT code, in which at least one calculation stopped for want of memory (150 atoms): 1,329 s on 16 vCPUs (AMD EPYC 9755).", "HSE06 search for a lower electronic state in our DFT code (150 atoms): 1,040 s on 60 vCPUs (Intel Xeon).", "HSE06 search for a lower electronic state in our DFT code, 3 runs (150 atoms): 44 to 69 s each on one H100.", "screened hybrid single point in our DFT code (150 atoms): 45 s on one H200.", "screened hybrid single point with a search for a lower electronic state in our DFT code, 3 runs (150 atoms): 49 to 127 s each on one H100.", "rev-vdW-DF2 single point in our DFT code (150 atoms): 45 s on 16 vCPUs (AMD EPYC).", "rev-vdW-DF2 relaxation with a search for a lower electronic state in our DFT code, 3 runs (150 atoms): 196 to 243 s each on 16 vCPUs (AMD EPYC, Intel Xeon).", "r²SCAN+rVV10 spin–orbit single point in our DFT code (150 atoms): 15 s on one H200.", "r²SCAN+rVV10 spin–orbit single point with a search for a lower electronic state in our DFT code, 3 runs (150 atoms): 16 to 39 s each on one H100."]}